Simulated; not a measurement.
{"formula": "RbTaO3", "space_group": "C2/m", "property": "point defect", "of": {"defect": "Mo on Ta's site", "site": ["Ta", "4i", 0.2604, 0, 0.6959]}, "method": {"name": "HSE06 supercell at one k-point, with the atoms held where r²SCAN left them after a search in PBEsol, and corrected for its size", "program": "VASP 6.6.1, with our DFT code for the band gap and the permittivities, and pydefect 0.10.1 for the correction"}, "notes": ["Charges from +1 to −1 were calculated, in a supercell of 60 atoms whose images lie 9.6 Å apart. There, at one mean-value k-point, away from Γ, VASP relaxed twelve defect structures with PBEsol, and then, with r²SCAN, the best at each charge that the defect held. A relaxation stops, often at its first step in the second functional, once it is predicted to gain under 4 meV more in the first or 8 meV in the second, and that gain is counted. One that runs out of steps may have up to 50 meV left. The size correction (after Kumagai and Oba) uses a static permittivity of 8 to 22 by axis. Of two sites it is on the one that is lowest at a charge of +1, by 0.17 eV in PBEsol. Its other charges were started only there, and on another site its levels may differ.", "Where Mo has a partly filled d or f shell, its levels are less sure, since its structures and spins come from semilocal functionals, and a hybrid too can misplace such a shell.", "Each charge's spin was chosen at a k-point that splits degenerate levels, and in PBEsol unless another came close there, so a higher one may be the true one. Only the nearest neighbours are listed, so longer bonds may be left out.", "In such a compound of Ta, HSE06's gap may be too wide as well as too narrow, and the levels' depths err with it.", "The remaining notes are on the crystal's structure and ground state.", "In a wide-gap oxide of Ti, V, Nb, Ta, Mo or W, the gap in r²SCAN is typically 0 to 15% below the measured edge of absorption, by our tests."], "structure": {"cell": {"a": 9.614, "b": 8.52, "c": 8.169, "beta": 95.06}, "sites": [["Rb", "4g", 0, 0.234, 0], ["Rb", "4i", 0.3382, 0, 0.2608], ["Ta", "4h", 0, 0.1894, 0.5], ["Ta", "4i", 0.2604, 0, 0.6959], ["O", "4i", 0.1227, 0, 0.448], ["O", "4i", 0.3315, 0, 0.909], ["O", "8j", 0.1135, 0.34, 0.3977], ["O", "8j", 0.1197, 0.1672, 0.7111]], "relaxed_in": "r²SCAN", "starting_structure": "a measured one from the Crystallography Open Database"}, "values": {"host_band_gap_eV": 5.13, "stable_charges": [1, 0, -1], "transition_levels": [{"charges": "+1/0", "above_valence_band_eV": 2.98, "below_conduction_band_eV": 2.15}, {"charges": "0/-1", "above_valence_band_eV": 4.14, "below_conduction_band_eV": 0.99}]}, "ground_state": {"method": "r²SCAN", "program": "our DFT code", "energy_above_hull_meV_per_atom": 0, "magnetic_order": "none"}, "notes_on_the_results": {"notes": ["VASP then ran HSE06 on three of the defect's structures and on the perfect cell, with the atoms held. Those are the states that were stable in r²SCAN or might become so, with any other spin that lay lowest in PBEsol but that neither of the two could hold, and the hybrid hasn't tested any other charge. The valence-band top is the perfect cell's highest level, moved by r²SCAN's step from its k-point to the true top, and the gap of 5.1 eV is HSE06's by our DFT code. These values leave out spin–orbit coupling, which narrows the ground state's gap by 0.03 eV.", "As the Fermi level rises through the gap, the defect's charge goes from +1 to 0, then −1. (+1/0) lies 2.98 eV above the valence-band top and 2.15 eV below the conduction-band bottom. (0/−1) lies 4.14 eV above the valence-band top and 0.99 eV below the conduction-band bottom.", "Counting from the valence-band top, the study from r²SCAN's energies, in the same gap, has (+1/0) at 3.20 eV; (0/−1) at 4.21 eV.", "At a charge of +1, it has 5 O at 1.74 to 1.95 Å, where Ta had 5 O at 1.81 to 2.02 Å. At a charge of 0, with one unpaired electron and 81% of the atoms' spin on one Mo, it has 5 O at 1.73 to 2.00 Å, where Ta had 5 O at 1.81 to 2.02 Å. At a charge of −1, with two unpaired electrons and 86% of the atoms' spin on one Mo, it has 5 O at 1.84 to 2.08 Å, where Ta had 5 O at 1.81 to 2.02 Å."], "on_the_method": {"known_error": "Twenty donors' levels were 0.13 eV from measured ones on average, but the eight deeper than 0.1 eV were 0.3 off and the worst 1.2."}}, "run_times": {"this_property": ["Our DFT code, r²SCAN single point (20 atoms, 32 k-points): 14 s on 4 vCPUs (Intel Xeon 6975P-C).", "Our DFT code, HSE06 single point with band energies (20 atoms, 18 k-points, bands at 4 k-points): 80 s on 16 vCPUs (AMD EPYC).", "Our DFT code, r²SCAN single point with band energies (20 atoms, 75 k-points, bands at 4 k-points): 17 s on 4 vCPUs (Intel Xeon Platinum 8488C).", "Our DFT code, r²SCAN DFPT Γ-point phonons, permittivity and Born charges with their ground state (20 atoms, 32 k-points, further k-points of its own for the field's response): 31 s on 16 vCPUs (AMD EPYC).", "pydefect, finite-size charge corrections, 15 runs: 2 to 4 s each on 4 vCPUs (AMD EPYC), summing to 43 s.", "Its runs, timed or not, include those on the perfect crystal, and the semilocal search for the defect's structures."]}}